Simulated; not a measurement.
{"formula": "WMoSeS3", "space_group": "P3m1", "property": "Seebeck coefficient against doping and temperature", "of": {"carriers": "electrons"}, "method": {"name": "Boltzmann equation at a constant relaxation time, on r²SCAN's bands with spin–orbit coupling and without rVV10", "program": "The DFT code and BoltzTraP2 26.3.1", "known_error": "In our tests on 18 doped crystals with gaps under 1 eV in r²SCAN, it missed 76 measured coefficients by 24 μV/K in the median, and nine in ten by under 100. Our checks add no k-points between the lines that a note describes, so a value can occasionally be off by several times what they show, above all where many bands cross near an edge, as in a supercell."}, "notes": ["Each mass is that of one parabolic band with as many electrons and the same conductivity or Seebeck coefficient. Those are of the electrons alone, and count the undoped crystal's own among them.", "While one sign of carrier conducts, the coefficient depends on how the relaxation time changes with energy, and not on its length. The second set of values has scattering in proportion to the density of states, which in doped crystals missed measurements by more, nearly always falling short, and sometimes had the wrong sign.", "Doping only moves the Fermi level in the static crystal's bands, which is crude at 10²¹ per cm³. Phonon drag and polarons are left out, and whether the crystal can be so doped or so heated isn't calculated."], "caution": "Some of these results are doubtful; see the notes after them.", "structure": {"cell": {"a": 3.201, "c": 25.276}, "sites": [["W", "1a", 0, 0, 0], ["W", "1b", "1/3", "2/3", 0.2461], ["Mo", "1a", 0, 0, 0.4917], ["Mo", "1b", "1/3", "2/3", 0.7455], ["Se", "1a", 0, 0, 0.6784], ["Se", "1a", 0, 0, 0.8125], ["S", "1a", 0, 0, 0.1847], ["S", "1a", 0, 0, 0.3075], ["S", "1b", "1/3", "2/3", 0.0614], ["S", "1b", "1/3", "2/3", 0.4305], ["S", "1b", "1/3", "2/3", 0.5529], ["S", "1b", "1/3", "2/3", 0.9386]], "relaxed_in": "r²SCAN+rVV10", "starting_structure": "a calculated one from the Alexandria database"}, "values": {"net_doping_per_cm3": [1e+18, 1e+19, 1e+20, 1e+21], "seebeck_coefficient_microvolt_per_K": {"300 K": [-480, -281, -93, -60], "600 K": [-552, -356, -170, -99], "900 K": [-306, -422, -245, -130]}, "seebeck_coefficient_with_scattering_by_density_of_states_microvolt_per_K": {"300 K": [-471, -273, -81, 3], "600 K": [-521, -324, -125, 14], "900 K": [-271, -353, -164, -6]}, "seebeck_coefficient_by_axis_microvolt_per_K": {"a": {"300 K": [-480, -281, -93, -61], "600 K": [-551, -355, -168, -98], "900 K": [-318, -420, -242, -127]}, "c": {"300 K": [null, null, null, null], "600 K": [null, null, null, null], "900 K": [null, null, null, null]}}, "conductivity_over_relaxation_time_1e18_per_ohm_m_s": {"300 K": [0.042, 0.42, 3.9, 27], "600 K": [0.038, 0.38, 3.5, 26], "900 K": [0.065, 0.33, 3.1, 23]}, "conductivity_over_relaxation_time_by_axis_1e18_per_ohm_m_s": {"a": {"300 K": [0.063, 0.62, 5.8, 39], "600 K": [0.057, 0.56, 5.3, 37], "900 K": [0.095, 0.49, 4.6, 34]}, "c": {"300 K": [null, null, null, null], "600 K": [null, null, null, null], "900 K": [null, null, null, null]}}, "undoped_seebeck_coefficient_microvolt_per_K": {"600 K": -108, "900 K": -62}, "undoped_seebeck_coefficient_with_scattering_by_density_of_states_microvolt_per_K": {"600 K": -71, "900 K": -62}, "undoped_seebeck_coefficient_by_axis_microvolt_per_K": {"a": {"600 K": -130, "900 K": -83}, "c": {"600 K": 765, "900 K": 477}}, "undoped_conductivity_over_relaxation_time_1e18_per_ohm_m_s": {"600 K": 0.0027, "900 K": 0.055}, "undoped_conductivity_over_relaxation_time_by_axis_1e18_per_ohm_m_s": {"a": {"600 K": 0.0039, "900 K": 0.079}, "c": {"600 K": 0.00019, "900 K": 0.006}}, "undoped_carriers_of_each_sign_per_cm3": {"600 K": 4e+16, "900 K": 9.2e+17}, "fermi_level_above_the_conduction_band_bottom_eV": {"300 K": [-0.09, -0.03, 0.07, 0.32], "600 K": [-0.22, -0.1, 0.04, 0.29], "900 K": [-0.35, -0.2, -0.01, 0.26]}, "conductivity_mass_in_electron_masses": {"300 K": [0.67, 0.68, 0.73, 1.0], "600 K": [0.75, 0.75, 0.8, 1.1], "900 K": [0.86, 0.86, 0.91, 1.2]}, "seebeck_mass_in_electron_masses": {"300 K": [0.9, 0.88, 0.71, 2.0], "600 K": [0.8, 0.8, 0.79, 1.8], "900 K": [0.95, 0.95, 1.0, 1.7]}, "highest_power_factor_over_relaxation_time_1e10_W_per_m_K2_s": {"300 K": 9.7, "600 K": 25, "900 K": 39}, "doping_at_that_power_factor_per_cm3": {"300 K": 1e+21, "600 K": 1e+21, "900 K": 1e+21}, "seebeck_coefficient_at_that_power_factor_microvolt_per_K": {"300 K": -60, "600 K": -99, "900 K": -130}, "with_a_coefficient_of_at_least_100_microvolt_per_K": {"highest_power_factor_over_relaxation_time_1e10_W_per_m_K2_s": {"300 K": 4.4, "600 K": 25}, "doping_at_that_power_factor_per_cm3": {"300 K": 4e+19, "600 K": 1e+21}, "seebeck_coefficient_at_that_power_factor_microvolt_per_K": {"300 K": -171, "600 K": -100}}, "gap_of_these_bands_eV": 0.76}, "ground_state": {"method": "r²SCAN+rVV10", "program": "dft", "energy_above_hull_meV_per_atom": 10, "magnetic_order": "none"}, "notes_on_the_results": {"notes": ["The undoped crystal's own electrons and holes change the coefficient by 10 μV/K or more up to 10¹⁸ per cm³ at 900 K, and the second set's often at heavier doping and lower temperature too. Those values hang on the gap, and on giving electrons and holes the same relaxation time. r²SCAN usually makes a gap too narrow. HSE06 gives these bands a gap of 1.08 eV.", "The bands have a gap of 0.76 eV, against a gap of 0.78 eV without spin–orbit coupling.", "The sums count the calculated bands' states within 1.2 eV of the band edges, with BoltzTraP2's limit on the Fermi function's argument (fd._FD_XMAX) set to 60. For the second set, our script finds the mean squared velocity at each energy in bins of 0.005 meV, on up to eight randomly shifted k-meshes.", "BoltzTraP2 interpolated the bands from 531 k-points that symmetry leaves distinct, and misses further points near the edges by about 1 meV. The crystal's lattice planes lie up to 25.3 Å apart, so each k-point near a band edge was put on a line of 16 across the zone, at right angles to those planes. As a check, the sums were repeated with lines of half as many, and with a Fourier series that is smoother from one line to the next, each time with other random shifts. That changes the given tables of Seebeck coefficients and conductivities by 5% or less, with a coefficient's size taken as at least 86 μV/K and at most 500. Any that it changes by over 5%, or doesn't give, is null, as is an axis's coefficient wherever its conductivity is. So is any mass or power factor that rests on one, or itself changes by over 10%, or whose best doping isn't settled.", "The undoped values hang on the gap, and the coefficient above all on the assumption that electrons and holes have the same relaxation time. At 600 K they hold only for a perfect crystal, since a real one's defects can outnumber so few carriers. At 300 K so few carriers cross the gap that they aren't given.", "The values without an axis are for grains of all orientations side by side. It can conduct under 5% as well along c as it does at best, so the coefficient there is of little use, and a few carriers of the other sign can set it.", "The highest power factor is sought among the dopings of 10¹⁷ to 10²¹ per cm³ that give the coefficient the carriers' own sign, and leave the Fermi level within 0.5 eV of the gap. At 300, 600 and 900 K it is still rising at one of those limits. At 300 and 600 K its coefficient is under 100 μV/K in size, so the carriers' own conduction of heat would leave a poor thermoelectric.", "The remaining notes are on the crystal's structure and ground state.", "At its size, the gap in r²SCAN+rVV10 is typically 20 to 40% too narrow, by our tests, and can be under half the real one."]}, "run_times": {"this_property": ["r²SCAN single point, 2 runs (12 atoms): 10 s (49 k-points) and 19 s (225 k-points) on 4 vCPUs (AMD EPYC).", "r²SCAN single point with band energies (12 atoms, 144 k-points, bands at 122 k-points): 15 s on 16 vCPUs (AMD EPYC).", "r²SCAN single point with band energies, 2 runs (12 atoms, 144 k-points): 19 s (bands at 21 k-points) and 24 s (bands at 38 k-points) on 4 vCPUs (AMD EPYC).", "r²SCAN+SOC single point with band energies, 3 runs (12 atoms, 144 k-points): from 16 s (bands at 5 k-points) to 28 s (bands at 52 k-points) on 16 vCPUs (AMD EPYC), summing to 65 s.", "r²SCAN+SOC single point with band energies, 2 runs (12 atoms, 144 k-points): 2.4 min (bands at 240 k-points) and 8.8 min (bands at 241 k-points) on 16 vCPUs (Intel Xeon).", "BoltzTraP2, band interpolation and Boltzmann transport, 3 runs (12 atoms, 20 bands): from 20 s (271 irreducible k-points) to 1.9 min (531 irreducible k-points) on 4 vCPUs (AMD EPYC), summing to 3.5 min.", "Together these used 3.7 vCPU-hours."]}}